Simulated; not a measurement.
{"formula": "Rb3Ge2I7", "space_group": "I4/mmm", "property": "Bader charges", "method": {"name": "r²SCAN+rVV10, with Bader's analysis of the density", "program": "our DFT code", "known_error": "In our tests on over 100 crystals, our DFT code's and VASP's mean charges of an element differed by 0.01 e in the median, and by about 0.3 e at most, in perchlorates, where our DFT code's match a calculation with all the electrons."}, "notes": ["Sites are numbered by element in the order of the structure's list, and are given only where an element's atoms differ by 0.05 e or more.", "A Bader charge is not an oxidation state: in a salt it's usually smaller, and in an alloy it also counts how the atoms share the space.", "Our own script averages the atoms' charges, and gives any maximum of the density on a bond between two like atoms of a non-metal or metalloid to those atoms.", "The values leave out spin–orbit coupling.", "The remaining notes are on the crystal's structure and ground state.", "With spin–orbit coupling a gap in r²SCAN+rVV10 is usually too narrow, so it needn't be nearer the real one than the gap without."], "caution": "The crystal's structure or ground state is in some doubt; see the notes after the results.", "values": {"mean_charges_e": {"Rb": 0.86, "Ge": 0.74, "I": -0.58}, "charges_of_unlike_sites_e": {"I1": -0.59, "I2": -0.65, "I3": -0.54}, "mean_basin_volumes_Å3": {"Rb": 32.1, "Ge": 18.4, "I": 51.3}}, "structure": {"cell": {"a": 5.827, "c": 29.764}, "sites": [["Rb", "2a", 0, 0, 0], ["Rb", "4e", 0, 0, 0.1786], ["Ge", "4e", 0, 0, 0.3981], ["I", "2b", 0, 0, 0.5], ["I", "4e", 0, 0, 0.3002], ["I", "8g", 0, 0.5, 0.0968]], "relaxed_in": "r²SCAN+rVV10", "starting_structure": "a calculated one from the Alexandria database"}, "ground_state": {"method": "r²SCAN+rVV10", "program": "our DFT code", "energy_above_hull_meV_per_atom": 31, "magnetic_order": "none"}, "notes_on_the_results": {"notes": ["The basins leave out 3% of the cell, where the density is under 0.001 electrons per bohr³.", "The remaining notes are on the crystal's structure and ground state.", "At its size, the gap in r²SCAN+rVV10 is typically 20 to 40% too narrow, by our tests, and can be under half the real one."]}, "run_times": {"this_property": ["Our DFT code, r²SCAN+rVV10 single point with Bader charges (12 atoms, 100 k-points): 73 s on 4 vCPUs (Intel Xeon)."]}}